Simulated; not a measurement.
{"formula": "Ca2BiTaO6", "space_group": "P2_1/m", "property": "refractive index and optical absorption", "method": {"name": "r²SCAN by independent particles, moved to HSE06's gap, without excitons, local fields, phonons or spin–orbit coupling", "program": "dft", "known_error": "In our tests on 54 crystals with direct gaps over 1.2 eV, it missed the refractive index measured below the gap by 3% on average, while Abbe numbers were about a quarter too high, and absorption near the edge was often only half the measured."}, "notes": ["If p, d or f levels of Bi form a band edge, spin–orbit coupling mixes them, which can brighten a weak or forbidden transition, though not one that parity forbids, and can shrink the spread between polarisations.", "The onsets share the error of HSE06's gap. In our tests on 25 oxides of early transition metals to which it gave 2 to 4 eV, HSE06 missed the measured gap, mostly an edge of absorption, by 0.4 eV on average, and was usually too wide.", "Coordinates of k are in the reciprocal axes of the conventional cell.", "The remaining notes are on the crystal's structure and ground state.", "With spin–orbit coupling a gap in r²SCAN is usually too narrow, so it needn't be nearer the real one than the gap without."], "caution": "Some of these results are doubtful; see the notes after them.", "values": {"refractive_index_at_long_wavelengths": 2.21, "electronic_permittivity": 4.9, "refractive_index_at_589_nm": 2.31, "refractive_index_at_589_nm_by_polarisation": {"along b": 2.23, "at 27° from a": 2.33, "at 28° from c": 2.37}, "birefringence_at_long_wavelengths": 0.101, "birefringence_at_589_nm": 0.131, "abbe_number": null, "onset_of_direct_absorption_at_1_per_μm_eV": 2.88, "onset_above_band_gap_eV": 0.16, "onset_of_direct_absorption_at_10_per_μm_eV": 3.75, "direct_absorption_at_589_nm_per_μm": 0, "efficiency_of_an_ideal_solar_cell_0.5_μm_thick_by_direct_absorption_percent": 5.7}, "structure": {"cell": {"a": 5.725, "b": 8.021, "c": 5.937, "beta": 90.98}, "sites": [["Ca", "2e", -0.0005, 0.25, 0.5546], ["Ca", "2e", 0.5105, 0.25, 0.0554], ["Bi", "2a", 0, 0, 0], ["Ta", "2d", 0.5, 0, 0.5], ["O", "2e", 0.1458, 0.25, 0.9225], ["O", "2e", 0.3986, 0.25, 0.4542], ["O", "4f", 0.211, 0.5579, 0.6606], ["O", "4f", 0.344, 0.5566, 0.2117]], "relaxed_in": "r²SCAN", "starting_structure": "a calculated one from the Alexandria database"}, "ground_state": {"method": "r²SCAN", "program": "dft", "energy_above_hull_meV_per_atom": 108, "magnetic_order": "none"}, "notes_on_the_results": {"notes": ["Every transition is moved up by 0.65 eV, which makes the least direct gap 2.74 eV, as in HSE06. The band gap in HSE06 is 2.72 eV, and without phonons nothing is absorbed between the two.", "The transition across r²SCAN's least direct gap, at the zone-boundary point k = (0, 0, 0.5), is weak: its Kane energy 2|p|²/m is 0.04 eV, as a mean over polarisations. The first transition at that point whose mean Kane energy is 1 eV or more lies 2.25 eV higher.", "Some polarisation reaches 1 per μm at 2.83 eV, and at 3.12 eV all of them do, a spread of 0.28 eV. The first polarisation lies nearly perpendicular to the ab plane and the last along b, 90° apart.", "Up to 10 eV, the mean ε₂, smoothed by 0.1 eV, has peaks of 2.5 at 4.3 eV and 9.5 at 6.1 eV.", "The mean index rises by 0.0901 from 656 to 486 nm, for an Abbe number of 14.6, which doesn't count, since the crystal absorbs at or near those wavelengths.", "Sunlight (AM1.5G) offers 3.8 mA/cm² above the band gap of 2.72 eV, of which a film 500 nm thick on a mirror, with no reflection at its front, absorbs 2.6. With only the radiative loss of a perfect absorber with that gap, a film's efficiency would be 5.7%.", "Spin–orbit coupling, which is left out, narrows the least direct gap by 0.40 eV, and may move the onsets by as much. A solar cell's efficiency could be far from this one.", "The remaining notes are on the crystal's structure and ground state.", "Without spin–orbit coupling, a wide gap in r²SCAN of an oxide of Bi is typically within about 10% of the measured edge of absorption."]}, "run_times": {"this_property": ["HSE06 single point with band energies (20 atoms, 32 k-points, bands at 1 k-point): 26 s on 16 vCPUs (Intel Xeon).", "r²SCAN single point with independent-particle optics (20 atoms, 72 k-points, 36-point k-mesh for the optics, 174 bands, k·p interpolation between the k-points): 1.9 min on 4 vCPUs (Intel Xeon).", "r²SCAN single point with independent-particle optics (20 atoms, 72 k-points, 1 k-point for the optics, 59 empty bands): 41 s on 4 vCPUs (Intel Xeon).", "Together these used 17 vCPU-minutes."]}}